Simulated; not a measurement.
{"formula": "NbSbO4", "space_group": "Pna2_1", "property": "spontaneous polarisation and its reversal", "method": {"name": "r²SCAN, by the Berry phase along a path from a relaxed non-polar structure, at 0 K", "program": "The DFT code, with our own scripts for that structure, the path, the branch and the barrier", "known_error": "In our tests on 22 ferroelectric phases, the polarisation at 0 K was typically 28% from the one measured at finite temperature and usually too high, by half or more in all five with barriers under 5 meV per atom. At worst it was 6.6 times the measured one in SrBi₂Ta₂O₉ and 3.5 times in Sn₂P₂S₆, or 1.9 and 2.3 times other published values, which we took up only after seeing those misses. No measurement tests the barrier or the field."}, "notes": ["The polarisation is the change from the reference, a non-polar structure halfway to the reversed crystal, on the one branch that the Berry phase follows over 7 points of a path from there to the crystal, which are interpolated and not relaxed. It is the charge that this route carries, and one that moves other atoms, or turns whole molecules, can give another size or the opposite sign.", "The reference was relaxed with its symmetry held, and is given with its own axes, origin and order of sites.", "The reference is the top of the path. Another route could be easier.", "The ideal field comes from the path's steepest slope of the energy against the polarisation, with the whole crystal turning over at once. Real crystals switch at far lower fields, by moving the walls between domains, if they don't break down first.", "Of six far references that were found, DFT was given only the two that a learned potential, PET-OMat, chose after relaxing each itself. No value here is the potential's.", "The values leave out spin–orbit coupling.", "The remaining notes are on the crystal's structure and ground state.", "The gap in r²SCAN is typically 20 to 30% too narrow, by our tests."], "caution": "Some of these results are doubtful; see the notes after them.", "values": {"spontaneous_polarisation_μC_per_cm2": 36.9, "switching_barrier_upper_bound_meV_per_atom": 2.0, "polar_well_depth_upper_bound_meV_per_atom": 2.0, "ideal_switching_field_upper_bound_MV_per_cm": 1.0, "its_components_along_the_axes_μC_per_cm2": {"c": 36.9}, "quanta_between_branches_μC_per_cm2": {"c": 58.4}, "shifts_along_the_polarisation_Å": {"Nb": 0.13, "Sb": 0.17, "O1": -0.02, "O2": -0.03, "O3": 0.02, "O4": 0.03}, "reference_band_gap_eV": 2.82, "reference_energy_above_the_crystal_meV_per_atom": 2.0, "reference_structure": {"space_group": "Pnna", "cell": {"a": 5.584, "b": 11.89, "c": 4.994}, "sites": [["Nb", "4d", 0.1356, 0.25, 0.25], ["Sb", "4c", 0.25, 0, 0.693], ["O", "8e", 0.0792, 0.0949, 0.4175], ["O", "8e", 0.1539, 0.6991, 0.5078]]}}, "measured": ["Measured: spontaneous polarisation 15 μC/cm² (orthorhombic, 293 K)."], "structure": {"cell": {"a": 5.567, "b": 4.93, "c": 11.915}, "sites": [["Nb", "4a", 0.1066, 0.014, 0], ["Sb", "4a", 0.0405, 0.4521, 0.253], ["O", "4a", 0.0768, 0.7025, 0.4361], ["O", "4a", 0.138, 0.2188, 0.5373], ["O", "4a", 0.1474, 0.8343, 0.8359], ["O", "4a", 0.1729, 0.1667, 0.1462]], "relaxed_in": "r²SCAN", "starting_structure": "a measured one from the Crystallography Open Database"}, "ground_state": {"method": "r²SCAN", "program": "dft", "energy_above_hull_meV_per_atom": 0, "magnetic_order": "none"}, "notes_on_the_results": {"notes": ["The shifts of the crystal's sites run from the reference to the crystal, and are measured from the mean of the O atoms. The largest shift in any direction is 0.30 Å, of O.", "The path has a gap at every point that was calculated.", "The search went on to far references, which take a large shear, or a shift of over 1.2 Å for some atom or 0.56 Å as a root mean square. Their paths' values are printed only for comparison, since a real crystal may well not switch by so long a route.", "A far one, in space group C222_1, lies 97.4 meV per atom above the crystal. Its unrelaxed path's barrier is 97.4 meV per atom, and it carries 36.9 μC/cm².", "A far one, in space group Pnma, lies 66.7 meV per atom above the crystal. Its unrelaxed path's barrier is 659 meV per atom, and it carries 36.9 μC/cm²."]}, "run_times": {"this_property": ["r²SCAN relaxation, 2 runs (24 atoms, 24 k-points): 17 s (7 steps) and 35 s (15 steps) on 4 vCPUs (AMD EPYC).", "r²SCAN relaxation, 2 runs (24 atoms, 36 k-points): 7 s (2 steps) and 18 s (10 steps) on 16 vCPUs (AMD EPYC).", "r²SCAN single point, 2 runs (24 atoms): 8 s (120 k-points) and 12 s (144 k-points) on 16 vCPUs (AMD EPYC).", "r²SCAN single point (24 atoms, 120 k-points): 17 s on 4 vCPUs (AMD EPYC).", "r²SCAN single point with band energies, 5 runs (24 atoms): from 10 s (24 k-points, bands at 41 k-points) to 19 s (36 k-points, bands at 59 k-points) on 16 vCPUs (AMD EPYC), summing to 61 s.", "r²SCAN single point with band energies, 2 runs (24 atoms): 8 s (24 k-points, bands at 4 k-points) and 24 s (36 k-points, bands at 19 k-points) on 4 vCPUs (AMD EPYC).", "r²SCAN single point with Berry-phase polarisation, 9 runs (24 atoms): from 48 s (75 k-points) to 2.0 min (108 k-points) on 4 vCPUs (AMD EPYC), summing to 12 min.", "r²SCAN single point with Berry-phase polarisation, 20 runs (24 atoms): from 45 s (126 k-points) to 77 s (108 k-points) on 16 vCPUs (AMD EPYC), summing to 20 min.", "The learned potential PET-OMat, screening of polarisation-switching paths (24 atoms, 6 paths): 37 s on 4 vCPUs (AMD EPYC).", "Together these used 6.7 vCPU-hours."]}}